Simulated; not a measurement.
{"formula": "Ca3Al2N4", "space_group": "C2/c", "property": "electric field gradients and quadrupole couplings", "method": {"name": "r²SCAN", "program": "dft", "known_error": "In our tests on 74 crystals, 83 quadrupole couplings of various elements lay typically 10% from the measured ones, and within 25% four times in five, though small ones can be far off."}, "notes": ["The gradients are for atoms at rest. Vzz is the tensor's principal value of largest size. A coupling is the size of eQVzz/h, for the isotope's tabulated quadrupole moment Q (Stone, IAEA, INDC(NDS)-0833, 2021). A site's number counts its element's sites in the structure's order.", "The remaining notes are on the crystal's structure and ground state.", "The gap in r²SCAN is typically 20 to 30% too narrow, by our tests."], "caution": "Some of these results are doubtful; see the notes after them.", "values": {"sites": {"Ca1": {"Vzz_1e21_V_per_m2": -3.09, "asymmetry": 0.65, "isotope": "43Ca", "quadrupole_coupling_size_MHz": 3.05, "highest_NQR_line_MHz": 0.624}, "Ca2": {"Vzz_1e21_V_per_m2": 3.5, "asymmetry": 0.31, "isotope": "43Ca", "quadrupole_coupling_size_MHz": 3.45, "highest_NQR_line_MHz": 0.733}, "Al": {"Vzz_1e21_V_per_m2": 1.42, "asymmetry": 0.52, "Vzz_axis": "at 81° to its shortest bond (to N)", "isotope": "27Al", "quadrupole_coupling_size_MHz": 5.02, "highest_NQR_line_MHz": 1.44}, "N1": {"Vzz_1e21_V_per_m2": 0.93, "asymmetry": 0.68, "isotope": "14N", "quadrupole_coupling_size_MHz": 0.462, "highest_NQR_line_MHz": 0.425}, "N2": {"Vzz_1e21_V_per_m2": -1.13, "asymmetry": 0.96, "isotope": "14N", "quadrupole_coupling_size_MHz": 0.558, "highest_NQR_line_MHz": 0.553}}}, "structure": {"cell": {"a": 10.553, "b": 8.231, "c": 5.494, "beta": 92.14}, "sites": [["Ca", "4e", 0, 0.1012, 0.25], ["Ca", "8f", 0.1156, 0.3619, 0.5458], ["Al", "8f", 0.2048, 0.1187, 0.912], ["N", "8f", 0.1221, 0.319, 0.0194], ["N", "8f", 0.1632, 0.0734, 0.5816]], "relaxed_in": "r²SCAN", "starting_structure": "a measured one from the Crystallography Open Database"}, "ground_state": {"method": "r²SCAN", "program": "dft", "energy_above_hull_meV_per_atom": 0, "magnetic_order": "none"}, "notes_on_the_results": {"notes": ["By Löwdin's projections, Al's p orbital along the axis of Vzz holds 0.52 electrons, and the two across it 0.51 each on average. These counts move charge from anions to cations, so they compare only between sites with like neighbours, and to about 0.03 electron. So small an imbalance says little about the gradient.", "Where the asymmetry is near 1, Vzz's sign and axis say little."]}, "run_times": {"this_property": ["r²SCAN single point with electric field gradients (18 atoms, 180 k-points): 4 s on 16 vCPUs (AMD EPYC).", "r²SCAN single point (18 atoms, 180 k-points): 8 s on 16 vCPUs (Intel Xeon).", "Together these used 3.2 vCPU-minutes."]}}